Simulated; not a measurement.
{"formula": "Ni8Al2P", "space_group": "Immm", "property": "optical response and colour of a metal", "method": {"name": "r²SCAN", "program": "dft", "known_error": "In our tests on 21 metals, its reflectance near 633 nm missed the measured one by 4 percentage points in the median, but by 19 to 28 in copper, TiN and AuAl₂, and in an earlier test by 38 in VN."}, "notes": ["The spectrum is that of independent particles, without local fields or spin–orbit coupling. The free electrons' damping isn't calculated, but taken as 0.1 eV. The transitions between bands are smeared by 0.1 eV, and their lifetimes, which would smooth peaks and dips, are left out.", "A reflectance is a flat surface's at normal incidence, and the colour is that of its mirror reflection in daylight. They and ε are means over polarisations. The film is free-standing and has that mean ε, and the sunlight is AM1.5G. The sphere is far smaller than the wavelength, and a value for a range is a mean over photon energy.", "The lowest plasmon is taken as the first energy at which ε₁ rises through zero with an ε₂ under 2, or under 5 if that zero is sharp. The strongest peak of energy loss can lie far higher. Over 8 eV ε₁ often grazes zero, so the plasmon can be many eV wide, and another zero could have counted. Its energy hasn't been tested against measurement."], "structure": {"cell": {"a": 4.001, "b": 5.082, "c": 12.111}, "sites": [["Ni", "4g", 0, 0.2506, 0], ["Ni", "4i", 0, 0, 0.183], ["Ni", "8l", 0, 0.2424, 0.3623], ["Al", "4j", 0.5, 0, 0.3133], ["P", "2b", 0, 0.5, 0.5]], "relaxed_in": "r²SCAN", "starting_structure": "a calculated one from the Alexandria database"}, "values": {"unscreened_plasma_energy_of_free_electrons_eV": 3.59, "least_unscreened_plasma_energy_over_polarisations_eV": 2.96, "polarisation_of_plasmon_and_onset": "along a", "lowest_plasmon_eV": 17.69, "interband_onset_eV": null, "reflectance_percent": {"450 nm": 50, "550 nm": 56, "633 nm": 60, "650 nm": 61}, "permittivity_at_633_nm": {"ε1": -6.8, "ε2": 17}, "interband_ε2": {"0.5 eV": 86, "0.75 eV": 53, "1 eV": 44, "1.25 eV": 35, "1.5 eV": 28, "2 eV": 16, "3 eV": 9.4, "5 eV": 7.0}, "plasmonic_quality_−ε1/ε2_at_633_nm": 0.4, "colour_CIELAB": {"L*": 80, "a*": 1, "b*": 6, "C*": 6}, "sunlight_absorbed_by_an_opaque_piece_percent": 38, "daylight_through_a_10_nm_film_percent": 29, "width_of_hyperbolic_range_eV": 0.0, "absorption_of_a_small_sphere_in_water_um2_per_um3": {"400 to 700 nm": 21, "700 to 1350 nm": 4.6}, "mean_interband_ε2_from_800_to_2500_nm": 45}, "ground_state": {"method": "r²SCAN", "program": "dft", "energy_above_hull_meV_per_atom": 92, "magnetic_order": "none"}, "notes_on_the_results": {"notes": ["The free electrons' plasma energy is 3.59 eV (3.9 along a, 3.0 along b and 3.8 along c). The plasmon is given for light polarised along a, where the crystal conducts best. That polarisation's ε₁ first rises through zero at 3.29 eV, but with an ε₂ of 8.0 that is too damped to count as a plasmon. The lowest zero that is sharp, or has little loss, is the plasmon at 17.69 eV.", "For light polarised along a, the ε₂ of the transitions between bands is already over 1 at 0.3 eV, the lowest energy that is looked at, so no onset is given. A clear window, in which it stays under 1 just above the plasmon, is looked for only where the plasmon lies under 5 eV.", "At 633 nm, depending on the polarisation, it reflects 60% along a, 65% along b and 56% along c, a contrast of 9 points.", "The absorption of a small sphere of it in water has no strong, clear peak between 0.5 and 5 eV, but rises to 54 μm² per μm³ by 5 eV. The sphere's plasmon needs ε₁ near −3.5 and a small ε₂.", "From 6.10 eV to 7.02 eV, ε₁ is negative for one polarisation and positive for another, and that is the widest of several such stretches. But to count as hyperbolic it has to be larger in size than ε₂ in both, and no such range is 0.05 eV wide. Within that stretch it comes nearest at 6.56 eV, where ε is −1.1 + 5.7i along a, −0.78 + 6.2i along b and 1.1 + 6.2i along c."]}, "run_times": {"this_property": ["r²SCAN single point with independent-particle optics (11 atoms, 480 k-points, 240-point k-mesh for the optics, 161 bands, k·p interpolation between the k-points): 2.4 min on 4 vCPUs (Intel Xeon)."]}}